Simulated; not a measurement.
{"property": "XPS core-level shifts at a defect", "host": "4H-SiC", "formula": "SiC", "space_group": "P6_3mc", "defect": "O on a site of C next to Ti on a site of Si", "symbol": "O_C–Ti_Si(0)", "charge": 0, "series": ["Core-level shifts of O in 4H-SiC", "Core-level shifts of Ti in 4H-SiC", "Core-level shifts of the host's atoms around a guest on a site of C next to Ti on a site of Si in 4H-SiC"], "method": "Every value is calculated by DFT, and not measured, in the plane-wave PAW program VASP 6.6.1. The cell has 160 sites, on a lattice from r²SCAN in our DFT code, with one mean-value k-point, a cutoff of 410 eV and the PAW files C, O, Si_GW and Ti_sv. The start is the lowest state of this charge in an earlier search of many sites, shapes and spins, in r²SCAN and HSE06. Its relaxation is in the meta-GGA r²SCAN, as a closed shell. That state's bonds, charges and core levels are used to choose at most three atoms, within 5.5 Å of the defect. On that structure, r²SCAN, the screened hybrid HSE06 and the GGA PBEsol give each one's binding energy as the difference of two total energies (ΔSCF), without and with a whole core hole. Its electron leaves the cell, the valence electrons relax, and the atoms and the other core electrons are held. The hole has no spin, and there is no spin–orbit coupling. Such an energy holds a constant of the PAW file, so only its shift is given, from a reference in the same supercell. Our own code aligns each cell with the perfect one by its far atoms' core levels, and takes out the potential of a charged defect's images, as Kumagai and Oba's point charges (Phys. Rev. B 89, 195205) in the crystal's calculated static permittivity. Bader charges are from critic2, with the smooth valence density summed in the whole density's basins, so they can differ from all-electron ones. The warm-ups start from neutral atoms' density, which in a charged cell draws a harmless warning from VASP's mixer (BRMIX).", "definitions": "A positive shift is to a higher binding energy. It's that between two peaks of one sample, with one Fermi level, in the limit of few defects. A defect that moves the Fermi level also moves all the peaks together, which isn't counted. A charged defect's own potential is counted, with no screening by free carriers or by a nearby defect of the other sign. The initial-state part is from the Kohn–Sham core level in the ground state, and the screening part is the rest, which is negative where the electrons screen the hole better than at the reference. The final state is the one that an SCF with a closed shell reached, and there are no satellites, widths or intensities. Few atoms lie beside a dilute defect, so a shift doesn't show that its peak could be seen. A small v is a vacancy.", "lab_check": "This method missed its lab check, whose mark was a mean miss of 25%. On 36 shifts of a host's atom with one or two known bonds changed, r²SCAN's mean miss was 0.63 eV, or 56% of the measured shifts' mean size (59% in HSE06 and 52% in PBEsol). Of the 34 that were measured at 0.3 eV or more, it gave 33 the right sign and 1 almost no shift, but it gave the smaller shift of Si–H in silicon the wrong sign. All are lines of O, C, Si, Ge or As, so no metal's line was checked, and none was measured at a lone defect in a bulk crystal. They are of the same bond at a surface, at an interface or in a film, where its strain, screening and charge differ. Our shift was too large in 13 of the 14 where our defect was charged (mostly O–H), and too small in 15 of the 22 where it was neutral. On 6 shifts between two forms of a guest, mostly in heavily doped or implanted samples, r²SCAN's mean miss was 2.55 eV (89%), with every sign right. Most of that miss is from two shifts in SiO₂ between forms of opposite charge, which it made about 2.5 times too large.", "known_error": "In our tests in r²SCAN, a cell about twice as large moved 35 shifts at 16 charged defects by a mean 0.02 eV (1.5% of their mean size) and at most 0.08, and 12 shifts at 6 neutral ones by a mean 0.04 eV (6%) and at most 0.15, at a deep defect in silicon. A cutoff of 600 eV with harder PAW files for the light elements moved 20 shifts by a mean 0.01 eV (0.7%). Like atoms' core levels in the perfect cells differ by up to 0.04 eV, and mostly by under 0.01, so a shift of under 0.1 eV means little. Searching 61 defects again, with three times the random moves, found a lower state at 7 of their 183 stable charges (4%).", "notes": ["In the search for starts, another spin was too close to this closed shell to tell which is lower."], "lines": [{"line": "O 1s", "atom": "O1", "which": "the defect's own O", "neighbours_in_r²SCAN": "2 Si at 1.69 Å and 1 Ti at 2.10 Å", "Bader_charge_in_r²SCAN_e": -1.65, "against": "the line of O_C(+2) in the same crystal", "shift_eV": {"r²SCAN": -2.24, "HSE06": -2.21, "PBEsol": -2.08}, "agreement_between_methods": "The three methods agree on the sign. They span 0.16 eV, or 7% of their mean size.", "parts_in_r²SCAN_eV": {"initial_state": -2.92, "screening": 0.68}, "alignment_and_images_included_in_r²SCAN_eV": -0.65, "reference_sites_in_r²SCAN": [{"neighbours": "4 Si at 2.00 to 2.02 Å", "Bader_charge_e": -1.66}]}, {"line": "Ti 2p", "atom": "Ti2", "which": "the defect's own Ti", "neighbours_in_r²SCAN": "3 C at 2.00 to 2.24 Å and 1 O at 2.10 Å", "Bader_charge_in_r²SCAN_e": 1.69, "against": "the line of Ti_Si(0) in the same crystal", "shift_eV": {"r²SCAN": -0.44, "HSE06": -0.6, "PBEsol": -0.33}, "agreement_between_methods": "The three methods agree on the sign. They span 0.27 eV, or 59% of their mean size.", "parts_in_r²SCAN_eV": {"initial_state": 0.02, "screening": -0.46}, "alignment_and_images_included_in_r²SCAN_eV": 0.0, "reference_sites_in_r²SCAN": [{"neighbours": "4 C at 2.00 to 2.02 Å", "Bader_charge_e": 1.77}]}, {"line": "C 1s", "atom": "C6", "which": "the C whose bonds the defect changes most, or one of several such, which is on or near a site of its own, 2.0 Å from the nearest part of the defect", "neighbours_in_r²SCAN": "3 Si at 1.86 to 1.88 Å and 1 Ti at 2.00 Å", "Bader_charge_in_r²SCAN_e": -2.5, "against": "the line of C on the same kind of site in the perfect crystal", "shift_eV": {"r²SCAN": -0.48, "HSE06": -0.48, "PBEsol": -0.43}, "shift_from_the_mean_line_of_all_its_sites_eV": {"r²SCAN": -0.5, "HSE06": -0.51, "PBEsol": -0.45}, "agreement_between_methods": "The three methods agree on the sign. They span 0.05 eV, or 11% of their mean size.", "parts_in_r²SCAN_eV": {"initial_state": -0.29, "screening": -0.19}, "alignment_and_images_included_in_r²SCAN_eV": 0.02, "reference_sites_in_r²SCAN": [{"is_this_atom's": true, "share": 0.5, "neighbours": "4 Si at 1.88 to 1.90 Å", "Bader_charge_e": -2.73, "shift_from_the_mean_eV": -0.03}, {"share": 0.5, "neighbours": "4 Si at 1.89 Å", "Bader_charge_e": -2.73, "shift_from_the_mean_eV": 0.03}]}], "structure_in_r²SCAN": {"shape": "One O lies 0.69 Å from a 4-fold site of C, with 2 Si at 1.69 Å and 1 Ti at 2.10 Å. One Ti lies 0.41 Å from a 4-fold site of Si, with 3 C at 2.00 to 2.24 Å and 1 O at 2.10 Å. Those two atoms are 2.10 Å apart. The site of C that holds O is of kind 1 of 2, which has 4 Si at 1.88 to 1.90 Å in the perfect crystal. The site of Si that holds Ti is of kind 1 of 2, which has 4 C at 1.88 to 1.89 Å in the perfect crystal.", "largest_force_eV_per_Å": 0.03, "triplet_above_the_closed_shell_at_this_structure_and_k_point_eV": 0.62, "nearest_and_most_shifted_atoms": {"columns": "atom, x, y and z (Å from the defect's middle), Bader charge (e), and initial-state shift (eV; C 1s, O 1s, Si 2p and Ti 2p) from its own site in the perfect crystal, or for one of the defect's own atoms from its reference", "rows": ["O1 0.905 0.521 0.133 -1.65 -2.92", "Ti2 -0.904 -0.521 -0.133 +1.69 +0.02", "Si3 2.180 -0.569 0.366 +2.84 +0.67", "Si4 0.596 2.171 0.364 +2.84 +0.67", "C5 -1.032 -2.487 -0.451 -2.50 -0.31", "C6 -2.670 0.350 -0.453 -2.50 -0.29", "C7 -0.994 -0.571 2.102 -2.55 -0.36", "Si8 0.368 0.216 -2.378 +1.85 -0.55", "C9 0.521 2.115 2.204 -2.75 -0.10", "C10 2.094 -0.604 2.207 -2.75 -0.10", "C11 3.622 0.307 -0.370 -2.74 +0.08", "C12 2.075 2.983 -0.374 -2.75 +0.07", "C13 -1.147 -0.661 -3.013 -2.76 -0.05", "Si14 -1.059 -2.422 -2.325 +2.73 -0.01", "Si15 -2.629 0.295 -2.328 +2.73 +0.00", "Si16 2.061 1.192 2.803 +2.73 +0.06", "C17 2.019 -2.307 -0.364 -2.71 +0.44", "C18 -0.990 2.903 -0.364 -2.71 +0.44"]}, "references": {"O_C(+2)": "One O lies on a 4-fold site of C, with 4 Si at 2.00 to 2.02 Å. The site of C that holds O is of kind 1 of 2, which has 4 Si at 1.88 to 1.90 Å in the perfect crystal.", "Ti_Si(0)": "One Ti lies on a 4-fold site of Si, with 4 C at 2.00 to 2.02 Å. The site of Si that holds Ti is of kind 1 of 2, which has 4 C at 1.88 to 1.89 Å in the perfect crystal."}, "primitive_cell_Å": ["3.0779 0.0000 0.0000", "-1.5390 2.6655 0.0000", "0.0000 0.0000 10.0772"], "supercell_matrix": [[0, 4, 0], [2, -1, -1], [-5, -2, 0]], "nearest_image_Å": 12.3}, "run_times": ["r²SCAN relaxation in VASP, with core levels and a triplet's single point, 3 runs (160 atoms): 372 to 726 s each on 16 vCPUs (AMD EPYC, Intel Xeon).", "r²SCAN relaxation of the perfect cell in VASP, with core levels and Bader charges (160 atoms): 369 s on 16 vCPUs (AMD EPYC).", "r²SCAN single point in VASP, and its Bader charges in critic2, 4 runs (160 atoms): 228 to 319 s each on 16 vCPUs (AMD EPYC).", "r²SCAN single points without a core hole and with each, in VASP, from a semilocal warm-up, 4 runs (160 atoms): 382 to 1,288 s each on 16 vCPUs (AMD EPYC, Intel Xeon).", "HSE06 single point without a core hole, in VASP, from a semilocal warm-up, 4 runs (160 atoms): 464 to 713 s each on 16 vCPUs (AMD EPYC).", "HSE06 single point with a core hole, in VASP, from a semilocal warm-up, 7 runs (160 atoms): 410 to 1,147 s each on 16 vCPUs (AMD EPYC, Intel Xeon).", "PBEsol single points without a core hole and with each, in VASP, from a semilocal warm-up, 4 runs (160 atoms): 113 to 565 s each on 16 vCPUs (AMD EPYC, Intel Xeon).", "PBEsol single point without a core hole, in VASP, from a semilocal warm-up (160 atoms): 72 s on 16 vCPUs (AMD EPYC)."]}